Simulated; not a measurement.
{"formula": "ZnGa2Te4", "space_group": "I-4", "property": "refractive index and optical absorption", "method": {"name": "r²SCAN+rVV10 by independent particles, moved to HSE06's gap, without excitons, local fields, phonons or spin–orbit coupling", "program": "dft", "known_error": "In our tests on 54 crystals with direct gaps over 1.2 eV, it missed the refractive index measured below the gap by 3% on average, while Abbe numbers were about a quarter too high, and absorption near the edge was often only half the measured."}, "notes": ["The onsets share the error of HSE06's gap. In our tests on 150 semiconductors to which it gave 1 to 4 eV, HSE06 missed the measured gap by 0.3 eV on average, and was up to about 1 eV too narrow in ionic ones.", "The remaining notes are on the crystal's structure and ground state.", "The gap in r²SCAN+rVV10 is typically 20 to 30% too narrow, by our tests.", "With spin–orbit coupling a gap in r²SCAN+rVV10 is usually too narrow, so it needn't be nearer the real one than the gap without."], "caution": "Some of these results are doubtful; see the notes after them.", "structure": {"cell": {"a": 5.968, "c": 11.82}, "sites": [["Zn", "2a", 0, 0, 0], ["Ga", "2b", 0, 0, 0.5], ["Ga", "2c", 0, 0.5, 0.25], ["Te", "8g", 0.2326, 0.2647, 0.6335]], "relaxed_in": "r²SCAN+rVV10", "starting_structure": "a calculated one from the Materials Project"}, "values": {"refractive_index_at_long_wavelengths": 2.98, "electronic_permittivity": 8.85, "refractive_index_at_589_nm": 3.5, "refractive_index_at_589_nm_by_polarisation": {"across c": 3.49, "along c": 3.53}, "birefringence_at_long_wavelengths": 0.001, "birefringence_at_589_nm": 0.048, "abbe_number": null, "onset_of_direct_absorption_at_1_per_μm_eV": 2.08, "onset_above_band_gap_eV": 0.28, "onset_of_direct_absorption_at_10_per_μm_eV": 2.65, "direct_absorption_at_589_nm_per_μm": 1.3, "efficiency_of_an_ideal_solar_cell_0.5_μm_thick_by_direct_absorption_percent": 17.5}, "ground_state": {"method": "r²SCAN+rVV10", "program": "dft", "energy_above_hull_meV_per_atom": 0, "magnetic_order": "none"}, "notes_on_the_results": {"notes": ["Every transition is moved up by 0.41 eV, which makes the least direct gap 1.99 eV, as in HSE06. The band gap in HSE06 is 1.80 eV, and without phonons nothing is absorbed between the two.", "The transition across r²SCAN+rVV10's least direct gap, at Γ, is allowed: its Kane energy 2|p|²/m is 4.5 eV, as a mean over polarisations (6.8 across c and 0.00 along c). That is summed over the 2 transitions within about 0.03 eV of the lowest. Another strong transition lies only 0.08 eV higher, and isn't counted.", "The polarisations' onsets lie close together: their spread, from where one reaches 1 per μm to where all do, is 0.07 eV.", "Up to 9 eV, the mean ε₂, smoothed, has peaks of 11 at 2.9 eV and 15 at 4.8 eV.", "Light of 589 nm lies above the direct gap, so the index there is the real part of a complex one, which we haven't tested and which can change fast with the wavelength. The mean index rises by 0.6535 from 656 to 486 nm, for an Abbe number of 3.8, which doesn't count, since the crystal absorbs at or near those wavelengths.", "Sunlight (AM1.5G) offers 19.7 mA/cm² above the band gap of 1.80 eV, of which a film 500 nm thick on a mirror, with no reflection at its front, absorbs 12.8. With only the radiative loss of a perfect absorber with that gap, a film's efficiency would be 17.5%.", "Spin–orbit coupling, which is left out, narrows the least direct gap by 0.31 eV, and may move the onsets by as much. The absorption at 589 nm could then be much stronger. A solar cell's efficiency could be far from this one.", "The remaining notes are on the crystal's structure and ground state.", "Only estimates put some other structures of this formula higher, so one may still be lower. They rest partly on a stored DFT result in the DFT code's r²SCAN, shifted by a fit to the scale of the DFT code's r²SCAN+rVV10, and partly on a structure that a learned potential relaxed, and DFT didn't."]}, "run_times": {"this_property": ["HSE06 single point with band energies (7 atoms, 75 k-points, bands at 4 k-points): 60 s on 16 vCPUs (AMD EPYC).", "r²SCAN+rVV10 single point with independent-particle optics, 2 runs (7 atoms, 75 k-points): 41 s (1 k-point for the optics, 14 empty bands) and 77 s (38 empty bands) on 4 vCPUs (AMD EPYC).", "Together these used 24 vCPU-minutes."]}}